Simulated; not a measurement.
{"formula": "CH3ON5", "space_group": "Cc", "property": "effective masses", "method": {"name": "r²SCAN+rVV10 without spin–orbit coupling or phonons, as the bare bands' conductivity masses, averaged over each edge's carriers at 300 K", "program": "The DFT code and BoltzTraP2 26.3.1"}, "notes": ["A carrier's mass is the harmonic mean over directions.", "The distance to the next band is the least at one k-point, among the states within 0.1 eV of the edge.", "A density-of-states mass gives the effective density of states at 300 K, and can lie under the conductivity mass where a band isn't parabolic.", "The remaining notes are on the crystal's structure and ground state.", "In a crystal of molecules, the gap in r²SCAN+rVV10 was typically 35 to 45% narrower than by G₀W₀ in our tests."], "structure": {"cell": {"a": 11.639, "b": 3.466, "c": 10.173, "beta": 114.91}, "sites": [["C", "4a", 0, 0.1078, 0], ["H", "4a", 0.0603, 0.185, 0.7118], ["H", "4a", 0.3226, 0.4792, 0.9811], ["H", "4a", 0.3316, 0.2551, 0.3383], ["O", "4a", 0.0396, 0.4294, 0.8175], ["N", "4a", 0.0761, 0.2548, 0.9424], ["N", "4a", 0.0796, 0.0332, 0.6287], ["N", "4a", 0.1982, 0.2048, 0.036], ["N", "4a", 0.2006, 0.0306, 0.1486], ["N", "4a", 0.3751, 0.3775, 0.4382]], "relaxed_in": "r²SCAN+rVV10", "starting_structure": "a calculated one from the Materials Cloud three-dimensional crystals database, as copied in the data set Massive Atomic Diversity"}, "values": {"electron_mass_mₑ": 4.8, "electron_masses_by_direction_mₑ": {"along b": 2.6, "at 11° from c": 5.6, "at 11° from the normal to the bc plane": 15}, "electron_density_of_states_mass_mₑ": 4.8, "effective_density_of_conduction_states_at_300_K_per_cm3": 2.7e+20, "conduction_bottom_at": "Γ", "distance_to_the_next_conduction_band_eV": 0.0, "hole_mass_mₑ": 9.5, "hole_masses_by_direction_mₑ": {"at 9° from c": 7.5, "at 9° from the normal to the bc plane": 9.5, "along b": 13}, "hole_density_of_states_mass_mₑ": 8.5, "effective_density_of_valence_states_at_300_K_per_cm3": 6.2e+20, "valence_top_at": "Γ", "distance_to_the_next_valence_band_eV": 0.0}, "ground_state": {"method": "r²SCAN+rVV10", "program": "dft", "energy_above_hull_meV_per_atom": 419, "magnetic_order": "none"}, "notes_on_the_results": {"on_the_method": {"known_error": "We have no test on crystals of molecules or on bands as narrow as its electrons' and holes', whose masses depend strongly on the functional, and whose real carriers often hop as small polarons."}}, "run_times": {"this_property": ["r²SCAN+rVV10 single point with band energies, 4 runs (20 atoms, 54 k-points): from 11 s (bands at 82 k-points) to 21 s (bands at 320 k-points) on 16 vCPUs (Intel Xeon), summing to 66 s.", "r²SCAN+rVV10 single point with band energies (20 atoms, 54 k-points, bands at 12 k-points): 16 s on 4 vCPUs (Intel Xeon).", "BoltzTraP2, band interpolation and Boltzmann transport (20 atoms, 4 bands, 353 irreducible k-points): 6 s on 4 vCPUs (Intel Xeon).", "Together these used 19 vCPU-minutes."]}}